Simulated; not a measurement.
{"formula": "SrNi2(AsO4)2", "space_group": "R-3", "property": "surface energy and band edges", "of": {"face": "(0 1 -1 5)", "termination": "O, with 2 O at 0.92 Å beneath it as cut"}, "method": {"name": "r²SCAN+U (U = 2.4 eV on Ni) on a slab, with HSE06 for the band edges that are marked so", "program": "dft", "known_error": "Magnets with a gap are untested, and on ten faces of other crystals ionisation energies were on average 0.8 eV too low in r²SCAN and 0.4 eV off in HSE06, and up to 1.7 and 1.1 too low. No slab in those tests had a U."}, "notes": ["The slab was started in the crystal's magnetic order, and no other was tried at the face.", "The band edges are the crystal's own, and leave out the face's states in the gap.", "The moments are sizes, for each element's outermost atoms, however deep those lie. Each is within a sphere whose radius is about 0.4 of its atom's shortest bond, so a change in that bond at the face changes the value by that alone.", "The cut isn't flat, but goes round some atoms.", "The cut breaks 11.8 Ni–O (2.05 to 2.06 Å) and 7.9 Sr–O (2.87 to 2.98 Å) bonds per nm², for the two new faces together.", "With a U, the d or f electrons at a face may have several states, and no other was sought.", "The slab is bare and stoichiometric. A learned potential (PET-OMat) chose its cut and starting positions, from which r²SCAN+U relaxed it, with its middle held. A reconstruction may have been missed.", "The remaining notes are on the crystal's structure and ground state.", "In our tests on oxides of divalent Mn or Ni, the gap in r²SCAN with a U was mostly too narrow, by up to 1.8 eV.", "r²SCAN+U can choose the wrong magnetic order, or give one to a crystal that really has none."], "caution": "Some of these results are doubtful; see the notes after them.", "values": {"surface_energy_J_per_m2": 0.78, "ionisation_energy_eV": 7.85, "electron_affinity_eV": 4.14, "ionisation_energy_hse06_eV": 8.6, "electron_affinity_hse06_eV": 3.79, "gap_at_face_eV": 2.44, "filled_surface_states_above_valence_top_eV": 0.37, "empty_surface_states_below_conduction_bottom_eV": 0.9, "tensile_surface_stress_averaged_over_directions_N_per_m": -0.1, "outer_atoms_move_out_from_slab_middle_A": {"O": 0.07}, "moment_within_spheres_of_topmost_atoms_μB": {"Ni": 1.64}, "their_moment_within_spheres_in_the_crystal_μB": {"Ni": 1.71}}, "structure": {"cell": {"a": 4.939, "c": 22.306}, "sites": [["Sr", "3a", 0, 0, 0], ["Ni", "6c", 0, 0, 0.17], ["As", "6c", 0, 0, 0.4216], ["O", "6c", 0, 0, 0.3474], ["O", "18f", 0.0113, 0.3308, 0.1123]], "relaxed_in": "r²SCAN+U (U = 2.4 eV on Ni)", "starting_structure": "a calculated one from the Open Quantum Materials Database", "slab": {"atoms": 78, "thickness_A": 18.5, "surface_cell": {"a": 4.94, "b": 10.59, "gamma": 76.5}}}, "ground_state": {"method": "r²SCAN+U", "program": "dft", "energy_above_hull_meV_per_atom": 5, "magnetic_order": "antiferromagnetic"}, "notes_on_the_results": {"notes": ["Those differ slightly, which adds to the error of any difference between the runs, and can by itself fail a check.", "Relaxing moves O atoms by up to 1.3 Å, so the values are of a face that has rearranged, and may no longer end as it was cut."]}, "run_times": {"this_property": ["The learned potential PET-OMat, first guess at the structure, which DFT may not use (26 atoms): 10 s on 4 vCPUs (Intel Xeon).", "The learned potential PET-OMat, screening and relaxations of candidate slabs, 4 runs: from 2.2 min (at most 96 atoms, 1 face) to 13 min (at most 200 atoms, 6 faces) on 16 vCPUs (AMD EPYC), summing to 23 min.", "r²SCAN+U relaxation in a fixed cell, 2 runs (8 k-points, spin-polarised, cell with vacuum): 91 s (78 atoms, 5 steps) and 92 s (52 atoms, 6 steps) on 16 vCPUs (AMD EPYC).", "r²SCAN+U single point (52 atoms, 15 k-points, spin-polarised, cell with vacuum): 1.7 min on 16 vCPUs (Intel Xeon).", "r²SCAN+U single point, 2 runs (spin-polarised): 38 s (26 atoms, 60 k-points) and 95 s (52 atoms, 6 k-points, cell with vacuum) on 4 vCPUs (AMD EPYC 9R14).", "r²SCAN+U single point (78 atoms, 15 k-points, spin-polarised, cell with vacuum): 7 s on one H100 GPU.", "r²SCAN+U single point with band energies, 3 runs (spin-polarised, cell with vacuum): from 6.0 min (78 atoms, 10 k-points, bands at 22 k-points) to 7.2 min (130 atoms, 9 k-points, bands at 17 k-points) on 16 vCPUs (Intel Xeon), summing to 20 min.", "HSE06 single point with band energies (26 atoms, 16 k-points, bands at 3 k-points, spin-polarised): 36 s on 16 vCPUs (AMD EPYC).", "r²SCAN+U single point with band energies (26 atoms, 16 k-points, bands at 1 k-point, spin-polarised): 13 s on 4 vCPUs (AMD EPYC 9R45).", "r²SCAN+U single point with band energies (26 atoms, 30 k-points, bands at 1 k-point, spin-polarised): 9 s on 16 vCPUs (AMD EPYC).", "HSE06 single point (52 atoms, 6 k-points, spin-polarised, cell with vacuum): 45 min on 16 vCPUs (Intel Xeon).", "r²SCAN+U relaxation in a fixed cell, 4 runs (spin-polarised, cell with vacuum): from 2.0 min (78 atoms, 6 k-points, 6 steps) to 6.9 min (130 atoms, 6 k-points, 7 steps) on 16 vCPUs (Intel Xeon), summing to 15 min.", "r²SCAN+U single point, 8 runs (spin-polarised): from 18 s (26 atoms, 40 k-points) to 3.4 min (130 atoms, 9 k-points, cell with vacuum) on 16 vCPUs, summing to 11 min.", "HSE06 single point, 2 runs (spin-polarised, cell with vacuum): 6.7 min (52 atoms, 6 k-points) and 13 min (78 atoms, 4 k-points) on 16 vCPUs (Intel Xeon).", "Together these used 38 vCPU-hours and 7 s of an H100.", "These runs were for 3 cuts of its faces together."]}}